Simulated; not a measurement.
{"material": "P6₃/mmc Co(10-10) on Fm-3m Co₂MnGe(100)", "family": "joints between two conductors", "design": {"substrate": "Co2MnGe", "film": "Co", "fit": 1}, "method": "One abrupt interface between two stoichiometric slabs in vacuum, at 0 K, with the film strained to the substrate. Indices are on the axes of each space group's standard setting. Each crystal was relaxed beforehand in r²SCAN+rVV10 in VASP. The learned potential PET-MAD ranked its faces and endings, and with D3 chose the arrangement, and but for magnetic metals and some other magnets set the film's thinning and inner displacements and each slab's far face, which DFT holds as they are. r²SCAN+rVV10 in our DFT code (PAW, 480 eV, dipole correction) relaxed up to 6 Å on each side of the interface, and the same atoms of each slab alone, for up to three pairs of endings. The values are those of the pair with the highest work of separation less the cost of its two cuts, which is the potential's less what the bare slabs gain in DFT.", "check_against_measurements": {"summary": "The works were compared with published values for 30 pairs. The 6 pairs of solid elements, whose values rest on estimated surface energies, were 0.27 J/m² off (root mean square), but the 24 of a metal on a carbide, nitride or boride, mostly measured as liquid drops and then raised by 28% (the median by which the solid metals' calculated surface energies exceed their liquids' measured surface tensions), were 1.3 J/m² too high on average, and their differences hardly beat predicting none (1.15 against 1.26 J/m²). The work functions of 41 faces, nearly all of elements, were 0.31 eV off, and 0.11 eV too low on average. Works between other compounds, and the distance, are unchecked. About a fifth of the library was added after this comparison: most of its magnets, ordered alloys and semimetals, every crystal of over 24 atoms, and those with Pr, Nd or a noble gas.", "properties": {"work of separation": {"bar": "missed, with an error in a change of 1.18 J/m², against a bar of 0.45 and 1.44 for predicting no change", "least_change_taken_as_resolved": "1.45 J/m²"}, "contact potential": {"bar": "missed, with an error in a change of 0.41 eV, against a bar of 0.30 and 0.82 for predicting no change", "least_change_taken_as_resolved": "0.45 eV"}}}, "warnings": ["r²SCAN often makes a magnetic metal's moments too large, as it may Co₂MnGe's.", "Only one relative direction of the two magnets' spins was tried, with their net moments parallel.", "Nothing tests how far the two crystals would react in time, or whether this interface could be grown. Other faces, endings or oxygen contents can give very different values."], "caution": "Some of these results are doubtful; see the notes after them.", "substrate": {"formula": "Co2MnGe", "space_group": "Fm-3m", "lattice_lengths_A": [5.669, 5.669, 5.669], "face": "(100)", "cells_in_the_ending": 1, "outer_planes_before_relaxing": "Co₂, MnGe at 1.4 Å, Co₂ at 2.8 Å", "on_the_relaxed_bare_face": "each element's outermost atom lies at a depth of 0.0 Å for Co, 1.5 Å for Ge and 1.6 Å for Mn", "bare_work_function_eV": 4.29}, "film": {"formula": "Co", "space_group": "P6_3/mmc", "lattice_lengths_A": [2.466, 2.466, 4.003], "face": "(10-10)", "cells_in_the_ending": 1, "outer_planes_before_relaxing": "Co, Co at 0.7 Å, Co at 2.1 Å, Co at 2.8 Å", "note": "The lattice lengths are the unstrained crystal's, and the bare levels the strained film's.", "bare_work_function_eV": 4.84}, "fit": "5 cells of Co(10-10) on 3 of Co₂MnGe(100), with [0001] along [011], in 48.2 Å² and 120 atoms; the film is strained by +0.1% and −2.5% in the plane and +1.3% along its normal", "values": {"work_of_separation_J_per_m2": 4.47, "shortest_distance_across_A": 2.15, "contact_potential_eV": 0.54}, "standard_errors": {}, "definitions": {"work_of_separation_J_per_m2": "The energy to part the interface into two relaxed slabs, with the film still strained.", "shortest_distance_across_A": "The shortest distance between an atom of the substrate and one of the film.", "contact_potential_eV": "The film's work function less the substrate's, on the bare faces that join."}, "search": ["the learned potential PET-MAD, with D3's dispersion, relaxed 32 placings of 2 pairs of endings, and has a work of separation of 3.82 J/m² for this one", "Co₂MnGe ends, before relaxing and in one cell of its face, in Co₂, MnGe at 1.4 Å, Co₂ at 2.8 Å", "Co ends, before relaxing and in one cell of its face, in Co, Co at 0.7 Å, Co at 2.1 Å, Co at 2.8 Å", "the potential has no spin, and was given Ni in place of Co and Cr in place of Mn", "in the search, magnetic Co₂MnGe kept its bulk's structure throughout", "in the search, ferromagnetic Co kept its bulk's structure throughout"], "other_endings": ["in the same DFT with Co₂MnGe ending in MnGe, Co₂ at 1.4 Å, MnGe at 2.8 Å, which ranks 1.43 J/m² behind: contact potential +1.02 eV and work of separation 3.11 J/m², with a bare work function of 3.82 eV for Co₂MnGe and Co–Ge nearest across (its joined cell's furthest atom, of Mn, moved 0.27 Å; less sure, for an unsettled relaxation)"], "bonding": "shortest distance across 2.15 Å (Co–Co, the film's atom first); contacts within 1.17 times their covalent radii and 0.7 Å of both atoms' shortest: Co–Co 49.8 per nm² at 2.15–2.87 Å, Co–Mn 4.1 per nm² at 2.81–3.01 Å", "magnetism": ["bulk Co₂MnGe is ferromagnetic, with 1.0 µB on Co and 3.2 µB on Mn and 5.0 µB for each formula unit, which came lowest from 10 collinear starts in VASP's r²SCAN before it was relaxed, by 159 meV for each magnetic atom; longer and non-collinear orders weren't tried, and the real crystal's may differ", "in our DFT code's spheres, which differ from VASP's, its magnetic atoms nearest the interface have 1.7 to 1.9 µB on Co, against 1.9 µB on Co at the bare face; inside the slab they have 3.1 µB on Mn and 1.0 to 1.1 µB on Co", "with spins started as in the bulk, the joined cell has 192.4 µB, and its parts 193.4"], "moments_of_the_structures_atoms_bohr_magnetons": [3.78, -0.05, 1.24, 1.23, 3.15, -0.04, 1.08, 1.08, 3.14, -0.04, 1.07, 1.05, 3.18, -0.04, 1.13, 1.13, 3.54, -0.04, 1.67, 1.9, 3.78, -0.05, 1.23, 1.23, 3.16, -0.04, 1.07, 1.08, 3.14, -0.04, 1.08, 1.05, 3.16, -0.04, 1.12, 1.03, 3.65, -0.05, 1.83, 1.83, 3.78, -0.05, 1.24, 1.23, 3.15, -0.04, 1.08, 1.08, 3.13, -0.04, 1.06, 1.08, 3.2, -0.04, 1.12, 1.05, 3.26, -0.05, 1.7, 1.84, 2.05, 1.94, 1.91, 1.89, 1.87, 1.87, 1.89, 1.87, 1.87, 1.93, 1.91, 2.03, 2.05, 1.94, 1.91, 1.89, 1.87, 1.87, 1.89, 1.89, 1.89, 1.87, 1.94, 1.97, 2.06, 1.94, 1.92, 1.88, 1.87, 1.89, 1.88, 1.91, 1.89, 1.9, 1.93, 2.0, 2.05, 1.94, 1.91, 1.88, 1.87, 1.88, 1.87, 1.9, 1.9, 1.87, 1.94, 1.94, 2.05, 1.94, 1.91, 1.89, 1.86, 1.87, 1.85, 1.88, 1.88, 1.91, 1.99, 2.02], "structure": {"cell_A": [[4.009, 0.0, 0.0], [0.0, 12.026, 0.0], [0.0, 0.0, 40.32]], "symbols": "Mn Ge Co Co Mn Ge Co Co Mn Ge Co Co Mn Ge Co Co Mn Ge Co Co Mn Ge Co Co Mn Ge Co Co Mn Ge Co Co Mn Ge Co Co Mn Ge Co Co Mn Ge Co Co Mn Ge Co Co Mn Ge Co Co Mn Ge Co Co Mn Ge Co Co Co Co Co Co Co Co Co Co Co Co Co Co Co Co Co Co Co Co Co Co Co Co Co Co Co Co Co Co Co Co Co Co Co Co Co Co Co Co Co Co Co Co Co Co Co Co Co Co Co Co Co Co Co Co Co Co Co Co Co Co", "substrate_atoms": 60, "positions_from_the_learned_potential_A": [[2.0, 2.0, 7.08], [0.0, 0.0, 7.08], [2.0, 0.0, 8.49], [0.0, 2.0, 8.49], [0.0, 0.0, 9.91], [2.0, 2.0, 9.91], [0.0, 2.0, 11.33], [2.0, 0.0, 11.33], [2.0, 2.0, 12.75], [0.0, 0.0, 12.75], [2.0, 0.0, 14.16], [0.0, 2.0, 14.16], [0.0, 0.0, 15.58], [2.0, 2.0, 15.58], [0.0, 2.0, 17.0], [2.0, 0.0, 17.0], [2.0, 2.0, 18.42], [0.0, 0.0, 18.42], [2.0, 0.0, 19.83], [0.0, 2.0, 19.83], [2.0, 6.01, 7.08], [0.0, 4.01, 7.08], [2.0, 4.01, 8.49], [0.0, 6.01, 8.49], [0.0, 4.01, 9.91], [2.0, 6.01, 9.91], [0.0, 6.01, 11.33], [2.0, 4.01, 11.33], [2.0, 6.01, 12.75], [0.0, 4.01, 12.75], [2.0, 4.01, 14.16], [4.01, 6.01, 14.16], [0.0, 4.01, 15.58], [2.0, 6.01, 15.58], [0.0, 6.01, 17.0], [2.0, 4.01, 17.0], [2.0, 6.01, 18.42], [0.0, 4.01, 18.42], [2.0, 4.01, 19.83], [0.0, 6.01, 19.83], [2.0, 10.02, 7.08], [0.0, 8.02, 7.08], [2.0, 8.02, 8.49], [0.0, 10.02, 8.49], [4.01, 8.02, 9.91], [2.0, 10.02, 9.91], [0.0, 10.02, 11.33], [2.0, 8.02, 11.33], [2.0, 10.02, 12.75], [0.0, 8.02, 12.75], [2.0, 8.02, 14.16], [0.0, 10.02, 14.16], [4.01, 8.02, 15.58], [2.0, 10.02, 15.58], [0.0, 10.02, 17.0], [2.0, 8.02, 17.0], [2.0, 10.02, 18.42], [4.01, 8.02, 18.42], [2.0, 8.02, 19.83], [0.0, 10.02, 19.83], [3.01, 4.36, 33.24], [1.01, 3.16, 32.52], [3.01, 5.56, 31.08], [1.01, 4.36, 30.36], [3.01, 4.36, 28.92], [1.01, 3.16, 28.2], [3.01, 5.56, 26.75], [1.01, 4.36, 26.03], [3.01, 4.36, 24.59], [1.01, 3.16, 23.87], [3.01, 5.56, 22.43], [1.01, 4.36, 21.71], [3.01, 6.76, 33.24], [1.01, 5.56, 32.52], [3.01, 7.97, 31.08], [1.01, 6.76, 30.36], [3.01, 6.76, 28.92], [1.01, 5.56, 28.2], [3.01, 7.97, 26.75], [1.01, 6.76, 26.03], [3.01, 6.76, 24.59], [1.01, 5.56, 23.87], [3.01, 7.97, 22.43], [1.01, 6.76, 21.71], [3.01, 9.17, 33.24], [1.01, 7.97, 32.52], [3.01, 10.37, 31.08], [1.01, 9.17, 30.36], [3.01, 9.17, 28.92], [1.01, 7.97, 28.2], [3.01, 10.37, 26.75], [1.01, 9.17, 26.03], [3.01, 9.17, 24.59], [1.01, 7.97, 23.87], [3.01, 10.37, 22.43], [1.01, 9.17, 21.71], [3.01, 11.57, 33.24], [1.01, 10.37, 32.52], [3.01, 0.75, 31.08], [1.01, 11.57, 30.36], [3.01, 11.57, 28.92], [1.01, 10.37, 28.2], [3.01, 0.75, 26.75], [1.01, 11.57, 26.03], [3.01, 11.57, 24.59], [1.01, 10.37, 23.87], [3.01, 0.75, 22.43], [1.01, 11.57, 21.71], [3.01, 1.95, 33.24], [1.01, 0.75, 32.52], [3.01, 3.16, 31.08], [1.01, 1.95, 30.36], [3.01, 1.95, 28.92], [1.01, 0.75, 28.2], [3.01, 3.16, 26.75], [1.01, 1.95, 26.03], [3.01, 1.95, 24.59], [1.01, 0.75, 23.87], [3.01, 3.16, 22.43], [1.01, 1.95, 21.71]], "relaxed_positions_A": [[2.0, 2.0, 7.08], [0.0, 0.0, 7.08], [2.0, 0.0, 8.49], [0.0, 2.0, 8.49], [0.0, 0.0, 9.91], [2.0, 2.0, 9.91], [0.0, 2.0, 11.33], [2.0, 0.0, 11.33], [2.0, 2.0, 12.75], [0.0, 0.0, 12.75], [2.0, 0.0, 14.16], [0.0, 2.0, 14.16], [0.02, 0.0, 15.58], [2.0, 2.0, 15.58], [-0.01, 1.97, 17.02], [2.06, 0.04, 17.03], [1.98, 2.13, 18.61], [0.16, -0.02, 18.39], [2.4, -0.05, 19.93], [-0.09, 1.82, 20.1], [2.0, 6.01, 7.08], [0.0, 4.01, 7.08], [2.0, 4.01, 8.49], [0.0, 6.01, 8.49], [0.0, 4.01, 9.91], [2.0, 6.01, 9.91], [0.0, 6.01, 11.33], [2.0, 4.01, 11.33], [2.0, 6.01, 12.75], [0.0, 4.01, 12.75], [2.0, 4.01, 14.16], [4.01, 6.01, 14.16], [-0.0, 4.01, 15.55], [1.98, 6.02, 15.6], [-0.05, 6.02, 17.04], [2.0, 4.01, 16.95], [1.9, 5.85, 18.7], [0.0, 3.97, 18.2], [3.51, 4.14, 20.41], [-0.15, 6.51, 20.2], [2.0, 10.02, 7.08], [0.0, 8.02, 7.08], [2.0, 8.02, 8.49], [0.0, 10.02, 8.49], [4.01, 8.02, 9.91], [2.0, 10.02, 9.91], [0.0, 10.02, 11.33], [2.0, 8.02, 11.33], [2.0, 10.02, 12.75], [0.0, 8.02, 12.75], [2.0, 8.02, 14.16], [0.0, 10.02, 14.16], [4.01, 8.01, 15.59], [2.0, 10.02, 15.59], [-0.02, 10.04, 17.0], [2.0, 7.99, 17.03], [1.96, 10.06, 18.43], [4.03, 8.05, 18.33], [2.07, 8.11, 19.81], [-0.16, 9.93, 20.02], [3.52, 4.78, 33.16], [1.52, 3.58, 32.43], [3.52, 5.99, 30.99], [1.52, 4.78, 30.27], [3.52, 4.78, 28.83], [1.52, 3.58, 28.11], [3.53, 5.99, 26.69], [1.54, 4.78, 25.96], [3.55, 4.74, 24.6], [1.61, 3.6, 23.75], [3.54, 5.82, 22.45], [1.53, 4.77, 21.48], [3.52, 7.19, 33.16], [1.52, 5.99, 32.43], [3.52, 8.39, 30.99], [1.52, 7.19, 30.27], [3.52, 7.19, 28.83], [1.52, 5.99, 28.11], [3.52, 8.38, 26.68], [1.52, 7.19, 25.91], [3.53, 7.17, 24.48], [1.53, 5.94, 23.83], [3.55, 8.31, 22.18], [1.58, 7.07, 21.73], [3.52, 9.6, 33.16], [1.52, 8.39, 32.43], [3.52, 10.8, 30.99], [1.52, 9.6, 30.27], [3.52, 9.6, 28.83], [1.52, 8.39, 28.11], [3.51, 10.77, 26.68], [1.51, 9.59, 25.91], [3.51, 9.54, 24.47], [1.54, 8.38, 23.71], [3.43, 10.7, 22.33], [1.59, 9.62, 21.51], [3.52, 12.0, 33.16], [1.52, 10.8, 32.43], [3.52, 1.18, 30.99], [1.52, 12.0, 30.27], [3.52, 12.0, 28.83], [1.52, 10.8, 28.11], [3.5, 1.15, 26.71], [1.49, 12.01, 25.92], [3.48, 11.95, 24.53], [1.48, 10.78, 23.77], [3.36, 1.05, 22.36], [1.23, 12.0, 21.75], [3.52, 2.38, 33.16], [1.52, 1.18, 32.43], [3.52, 3.58, 30.99], [1.52, 2.38, 30.27], [3.52, 2.38, 28.83], [1.52, 1.18, 28.11], [3.51, 3.57, 26.72], [1.51, 2.38, 25.95], [3.49, 2.31, 24.62], [1.43, 1.23, 23.76], [3.66, 3.35, 22.51], [1.72, 2.4, 21.39]], "largest_force_eV_per_A": 0.259}, "notes_on_the_results": {"warnings": ["The joined cell has rearranged, moving an atom of Co in Co₂MnGe by 1.6 Å, and another search could end elsewhere.", "Relaxation hadn't settled in the joined cell (0.26 eV/Å)."]}, "run_times": ["structure search with the learned potential PET-MAD and D3 (120 atoms): 92 s on 16 vCPUs (AMD EPYC).", "r²SCAN+rVV10 relaxation of a slab in our DFT code, 9 runs (60 to 120 atoms): 171 to 4,066 s each on 16 vCPUs (AMD EPYC, Intel Xeon).", "r²SCAN+rVV10 single point of a slab in our DFT code, 2 runs (120 atoms): 607 to 747 s each on 60 vCPUs (AMD EPYC, Intel Xeon).", "r²SCAN+rVV10 single point of a slab in our DFT code, 3 runs (60 atoms): 245 to 401 s each on 16 vCPUs (AMD EPYC, Intel Xeon)."]}